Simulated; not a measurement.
{"formula": "Cs3Na3CdCl8", "space_group": "R-3m", "property": "spin–orbit splittings at the band edges", "method": {"name": "r²SCAN with spin–orbit coupling", "program": "dft", "known_error": "In our tests on 11 semiconductors with no atom heavier than tellurium, r²SCAN's split-off energies were typically 5% under the measured ones (in Carrier and Wei, arXiv:cond-mat/0403409), while its gaps are usually too narrow, and its spin splittings have had only one test against measurement (Sakano et al., arXiv:1205.3005)."}, "notes": ["The bands, and so the gap, were made self-consistent with spin–orbit coupling, with no atom moved.", "The crystal has an inversion, which with time reversal keeps every level twofold, so no band's spins are split.", "Coordinates of k are in the reciprocal axes of the conventional cell.", "The remaining notes are on the crystal's structure and ground state.", "The gap of a halide in r²SCAN+rVV10 is typically 25 to 35% too narrow, by our tests."], "values": {"r²SCAN_gap_without_the_coupling_eV": 4.66, "r²SCAN_gap_with_the_coupling_eV": 4.65, "valence_top_at": "zone-boundary point k = (0, 0.5, 1)", "conduction_bottom_at": "Γ", "valence_spin_splitting_meV": 0, "valence_spin_splitting_coefficient_α_eV_Å": 0, "conduction_spin_splitting_meV": 0, "conduction_spin_splitting_coefficient_α_eV_Å": 0}, "structure": {"cell": {"a": 8.229, "c": 23.535}, "sites": [["Cs", "9d", 0.5, 0, 0.5], ["Na", "9e", 0.5, 0, 0], ["Cd", "3a", 0, 0, 0], ["Cl", "6c", 0, 0, 0.2692], ["Cl", "18h", 0.1571, 0.8429, 0.0616]], "relaxed_in": "r²SCAN+rVV10", "starting_structure": "a calculated one from the Alexandria database"}, "ground_state": {"method": "r²SCAN+rVV10", "program": "dft", "energy_above_hull_meV_per_atom": 69, "magnetic_order": "none"}, "notes_on_the_results": {"notes": ["Without the coupling, neither edge is a threefold level that lies clear of the other bands, so no split-off energy is given."]}, "run_times": {"this_property": ["r²SCAN single point, 2 runs (15 atoms): 10 s (25 k-points) and 34 s (108 k-points) on 4 vCPUs (Intel Xeon).", "r²SCAN single point with band energies (15 atoms, 25 k-points, bands at 35 k-points): 10 s on 16 vCPUs (Intel Xeon).", "r²SCAN single point with band energies (15 atoms, 25 k-points, bands at 19 k-points): 16 s on 4 vCPUs (Intel Xeon).", "r²SCAN+SOC single point with band energies (15 atoms, 25 k-points, with a search for the band edges over many further k-points): 28 s on 16 vCPUs (Intel Xeon).", "Together these used 14 vCPU-minutes."]}}